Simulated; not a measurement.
{"formula": "In2Se3", "space_group": "Cc", "property": "surface energy and band edges", "of": {"face": "(0 1 0)", "termination": "InSe2, with Se at 1.88 Å beneath it as cut"}, "method": {"name": "r²SCAN+rVV10 on a slab, with HSE06 for the band edges that are marked so", "program": "dft", "known_error": "In our tests on ten faces, ionisation energies were on average 0.4 eV off in HSE06 and 0.8 in r²SCAN, and up to 1.1 and 1.7 too low (MgO), and seven faces' affinities 0.3 and 0.4 eV off on average, and up to 0.9 and 1.2; the surface energy is untested."}, "notes": ["The cut breaks 4.2 In–Se (2.63 Å) bonds per nm², for the two new faces together.", "The slab is bare and stoichiometric. A learned potential (PET-OMat) chose its cut and starting positions, from which r²SCAN+rVV10 relaxed it, with its middle held. A reconstruction may have been missed."], "caution": "The crystal's structure or ground state is in some doubt; see the notes after the results.", "structure": {"cell": {"a": 7.093, "b": 12.275, "c": 7.077, "beta": 109.23}, "sites": [["In", "4a", 0, 0.0847, 0], ["In", "4a", 0.0281, 0.2558, 0.5036], ["Se", "4a", 0.1249, 0.4243, 0.3517], ["Se", "4a", 0.138, 0.2669, 0.8956], ["Se", "4a", 0.1781, 0.0801, 0.3912]], "relaxed_in": "r²SCAN+rVV10", "starting_structure": "a calculated one from the Alexandria database", "slab": {"atoms": 40, "thickness_A": 24.5, "surface_cell": {"a": 7.08, "b": 7.09, "gamma": 109.2}}}, "values": {"surface_energy_J_per_m2": 0.48, "ionisation_energy_eV": 5.6, "electron_affinity_eV": 4.59, "ionisation_energy_hse06_eV": 5.87, "electron_affinity_hse06_eV": 4.39, "gap_at_face_eV": 1.01, "tensile_surface_stress_averaged_over_directions_N_per_m": -0.2, "outer_atoms_move_out_from_slab_middle_A": {"In": -0.41, "Se": {"least": -0.05, "greatest": 0.14}}}, "measured": ["Measured on In2Se3 (α): electron affinity 3.6 eV (nanostructure, 57 nm thick nanosheet)."], "ground_state": {"method": "r²SCAN+rVV10", "program": "dft", "energy_above_hull_meV_per_atom": 9, "magnetic_order": "none"}, "notes_on_the_results": {"notes": ["Another cut of this face gives 0.54 J/m².", "The remaining notes are on the crystal's structure and ground state.", "The crystal lies 9 meV per atom above another structure of this formula, one built by analogy with a form of In₂S₃, in space group I4_1/amd.", "At its size, the gap in r²SCAN+rVV10 is typically 20 to 40% too narrow, by our tests, and can be under half the real one."]}, "run_times": {"this_property": ["The learned potential PET-OMat, first guess at the structure, which DFT may not use (10 atoms): 8 s on 4 vCPUs (Intel Xeon).", "The learned potential PET-OMat, screening and relaxations of candidate slabs, 4 runs (at most 128 atoms): from 50 s (1 face) to 5.5 min (14 faces) on 16 vCPUs, summing to 8.8 min.", "r²SCAN+rVV10 relaxation in a fixed cell, 8 runs (cell with vacuum): from 24 s (30 atoms, 9 k-points, 5 steps) to 2.7 min (40 atoms, 36 k-points, 6 steps) on 16 vCPUs (AMD EPYC), summing to 8.0 min.", "r²SCAN+rVV10 single point, 26 runs: from 8 s (20 atoms, 24 k-points) to 4.6 min (60 atoms, 40 k-points, cell with vacuum) on 16 vCPUs, summing to 34 min.", "r²SCAN+rVV10 single point, 6 runs: from 13 s (10 atoms, 36 k-points) to 28 s (30 atoms, 4 k-points, cell with vacuum) on 4 vCPUs (AMD EPYC), summing to 1.9 min.", "r²SCAN+rVV10 single point with band energies, 2 runs (40 atoms, 9 k-points, bands at 20 k-points, cell with vacuum): 55 s each on 16 vCPUs (AMD EPYC).", "r²SCAN+rVV10 single point with band energies, 2 runs (10 atoms, bands at 1 k-point): 9 s (3×3×3 k-mesh) and 14 s (4×4×4 k-mesh) on 4 vCPUs (AMD EPYC).", "HSE06 single point (10 atoms, 4×4×4 k-mesh): 27 s on 16 vCPUs (AMD EPYC).", "HSE06 single point, 3 runs (30 atoms, cell with vacuum): from 47 s (4 k-points) to 2.6 min (9 k-points) on 16 vCPUs (AMD EPYC), summing to 4.2 min.", "Together these used 15 vCPU-hours.", "These runs were for 8 cuts of its faces together."]}}